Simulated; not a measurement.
{"formula": "Tl2AgCrBr6", "space_group": "P2_1/c", "property": "magnetic ground state among collinear orders", "method": {"name": "r²SCAN+U+rVV10 (U = 1 eV on Cr)", "program": "dft", "known_error": "On oxides and halides with a U in our tests, it told rightly whether a magnet has a net moment or is an antiferromagnet in 158 of 184, missed measured ordered moments by 0.3 μB on average, and gave an order to 10 of 11 that really have none. Its competing phases and elements may have used any of our builds. Put on one zero, their energies agreed within 0.13 meV per atom in nine of ten, but about one magnetic run in fifty ended in another state."}, "notes": ["The moments are spins alone, and a site's is that within a sphere whose radius is about 0.4 of its atom's shortest bond.", "A label such as Br1 counts that element's sites, in the structure's order.", "The values with spin–orbit coupling rest on a further run, with no atom moved and the spins started along c. All the others leave it out.", "In our tests on five chlorides and bromides, the gap in r²SCAN with a U was up to 1.5 eV too narrow."], "caution": "Some of these results are doubtful; see the notes after them.", "structure": {"cell": {"a": 7.225, "b": 7.421, "c": 12.728, "beta": 123.83}, "sites": [["Tl", "4e", 0.2299, 0.0651, 0.7501], ["Ag", "2a", 0, 0, 0], ["Cr", "2d", 0.5, 0, 0.5], ["Br", "4e", 0.18, 0.188, 0.4675], ["Br", "4e", 0.2877, 0.7138, 0.4739], ["Br", "4e", 0.3294, -0.004, 0.2642]], "relaxed_in": "r²SCAN+U+rVV10 (U = 1 eV on Cr)", "starting_structure": "a calculated one from the Alexandria database"}, "values": {"magnetic_order": "antiferromagnetic", "kind_of_order_is_decided_in_this_method": true, "net_moment_μB_per_formula_unit": 0.0, "site_moments_μB": {"Cr": [2.96, -2.96], "Br1": [0.03, -0.03]}, "with_spin_orbit": {"sizes_of_spin_moments_μB": {"Cr": 2.96}}, "without_it_on_the_same_k_points": {"sizes_of_spin_moments_μB": {"Cr": 2.96}}, "list_of_orders": [{"order": "the ground state's order (spins opposed in all of the Cr–Cr pairs at 7.22 Å, none at 7.37 Å and 2/3 at 7.43 Å)", "energy_meV_per_magnetic_atom": -3.3}, {"order": "spins opposed in all of the Cr–Cr pairs at 7.22 Å, all at 7.37 Å and none at 7.43 Å", "energy_meV_per_magnetic_atom": -2.6}, {"order": "spins opposed in none of the Cr–Cr pairs at 7.22 Å, half at 7.37 Å and 2/3 at 7.43 Å", "energy_meV_per_magnetic_atom": -2.2}, {"order": "spins opposed in none of the Cr–Cr pairs at 7.22 Å, half at 7.37 Å and 1/3 at 7.43 Å", "energy_meV_per_magnetic_atom": -2.0}, {"order": "parallel spins", "energy_meV_per_magnetic_atom": 0}]}, "ground_state": {"method": "r²SCAN+U+rVV10", "program": "dft", "energy_above_hull_meV_per_atom": 15}, "notes_on_the_results": {"notes": ["By their coarse meshes of k-points, the list's energies can be several meV off.", "Spins are opposed in all of the Cr–Cr pairs at 7.22 Å and in none at 7.37 Å. The spins form alternating (100) layers, 6.0 Å apart. With its spins parallel, the net moment is 3.00 μB per formula unit, which counts the spin outside the spheres too.", "This is the lowest state found from nine collinear starts. The list's distances and energies, per Cr, are from rougher runs with fewer k-points, on the structure relaxed from parallel spins. With the full k-points, and relaxed only where that promised a gain, this state lies 2.9 meV per Cr below parallel spins. Relaxing this order promised next to no gain, so its structure is the one to which the parallel start relaxed. The list leaves out further states, from −1.9 up."]}}